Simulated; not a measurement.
{"formula": "RbLiTlF5", "space_group": "C2/c", "property": "spin–orbit splittings at the band edges", "method": {"name": "r²SCAN with spin–orbit coupling", "program": "dft", "known_error": "In our tests on 11 semiconductors with no atom heavier than tellurium, r²SCAN's split-off energies were typically 5% under the measured ones (in Carrier and Wei, arXiv:cond-mat/0403409), while its gaps are usually too narrow, and its spin splittings have had only one test against measurement (Sakano et al., arXiv:1205.3005)."}, "notes": ["The bands, and so the gap, were made self-consistent with spin–orbit coupling, with no atom moved.", "The crystal has an inversion, which with time reversal keeps every level twofold, so no band's spins are split.", "The remaining notes are on the crystal's structure and ground state.", "The gap of a halide in r²SCAN is typically 25 to 35% too narrow, by our tests."], "values": {"r²SCAN_gap_without_the_coupling_eV": 3.95, "r²SCAN_gap_with_the_coupling_eV": 3.93, "valence_top_at": "Γ", "conduction_bottom_at": "Γ", "valence_spin_splitting_meV": 0, "valence_spin_splitting_coefficient_α_eV_Å": 0, "conduction_spin_splitting_meV": 0, "conduction_spin_splitting_coefficient_α_eV_Å": 0}, "structure": {"cell": {"a": 7.385, "b": 10.025, "c": 8.223, "beta": 114}, "sites": [["Rb", "4e", 0, 0.3409, 0.25], ["Li", "4e", 0, 0.6927, 0.25], ["Tl", "4a", 0, 0, 0], ["F", "4e", 0, 0.0731, 0.25], ["F", "8f", 0.0902, 0.1978, 0.6093], ["F", "8f", 0.199, 0.4276, 0.9029]], "relaxed_in": "r²SCAN", "starting_structure": "a calculated one from the Alexandria database"}, "ground_state": {"method": "r²SCAN", "program": "dft", "energy_above_hull_meV_per_atom": 36, "magnetic_order": "none"}, "notes_on_the_results": {"notes": ["Without the coupling, neither edge is a threefold level that lies clear of the other bands, so no split-off energy is given."]}, "run_times": {"this_property": ["r²SCAN+SOC single point with band energies (16 atoms, 36 k-points, with a search for the band edges over many further k-points): 18 s on 16 vCPUs (Intel Xeon)."]}}